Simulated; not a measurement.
{"formula": "LiCa7Ge3H3", "space_group": "Pnma", "property": "point defect", "of": {"defect": "Ca vacancy", "site": ["Ca", "8d", 0.0892, 0.1101, 0.945]}, "method": {"name": "HSE06 supercell at one k-point, with the atoms held where r²SCAN left them after a search in PBEsol, and corrected for its size", "program": "VASP 6.6.1, with our DFT code for the band gap and the permittivities, and pydefect 0.10.1 for the correction"}, "notes": ["Only the nearest neighbours are listed, so longer bonds may be left out."], "caution": "Some of these results are doubtful; see the notes after them.", "structure": {"cell": {"a": 9.822, "b": 13.714, "c": 8.727}, "sites": [["Li", "4c", 0.135, 0.25, 0.2443], ["Ca", "4c", 0.3838, 0.25, 0.8047], ["Ca", "8d", 0.0892, 0.1101, 0.945], ["Ca", "8d", 0.1135, 0.6105, 0.6698], ["Ca", "8d", 0.1847, 0.119, 0.5457], ["Ge", "4c", 0.3929, 0.25, 0.4235], ["Ge", "8d", 0.1317, 0.5251, 0.2875], ["H", "4c", 0.0234, 0.25, 0.4597], ["H", "4c", 0.1334, 0.25, 0.748], ["H", "4c", 0.2479, 0.25, 0.0408]], "relaxed_in": "r²SCAN", "starting_structure": "a calculated one from the Materials Project"}, "values": {"host_band_gap_eV": 1.24, "stable_charges": [0, -1, -2], "further_charges_may_be_stable": true, "transition_levels": [{"charges": "0/-1", "above_valence_band_eV": null, "below_conduction_band_eV": null}, {"charges": "-1/-2", "above_valence_band_eV": null, "below_conduction_band_eV": null}]}, "ground_state": {"method": "r²SCAN", "program": "our DFT code", "energy_above_hull_meV_per_atom": 0, "magnetic_order": "none"}, "notes_on_the_results": {"notes": ["Charges from +2 to −2 were calculated, in a supercell of 112 atoms whose images lie 13.1 Å apart. There, at one mean-value k-point, away from Γ, VASP relaxed 35 defect structures with PBEsol, and then, with r²SCAN, the best at each charge that the defect held. A relaxation stops, often at its first step in the second functional, once it is predicted to gain under 4 meV more in the first or 8 meV in the second, and that gain is counted. One that runs out of steps may have up to 50 meV left. The size correction (after Kumagai and Oba) uses a static permittivity of 21 to 31 by axis. Of three sites it is on the one that is lowest at a charge of −2, by 0.16 and 0.40 eV in PBEsol. Its other charges were started only there, and on another site its levels may differ. Of the four sites that Ca has, only three were calculated.", "VASP then ran HSE06 on five of the defect's structures and on the perfect cell, with the atoms held. Those are the states that were stable in r²SCAN or might become so, and the hybrid hasn't tested any other charge. The valence-band top is the perfect cell's highest level, moved by r²SCAN's step from its k-point to the true top, and the gap of 1.2 eV is HSE06's by our DFT code.", "A carrier is widely spread in the hybrid. In so small a cell its exchange with itself and the size correction then make its level too deep, so that isn't settled. In our tests such acceptors came out 0.15 to 0.35 eV deeper than measured.", "As the Fermi level rises through the gap, the defect's charge goes from 0 to −1, then −2. (0/−1) isn't settled: at a charge of 0, a further hole may well be held like the one before it, but this method can't show by how much. (−1/−2) isn't settled, and came out 0.36 eV above the valence-band top and 0.88 eV below the conduction-band bottom. It isn't known whether the defect can turn positive.", "Counting from the valence-band top, the study from r²SCAN's energies, in the same gap, has (0/−1) not settled; (−1/−2) at 0.24 eV.", "At a charge of −2, one Ca atom nearby moves 1.7 Å, to lie between two empty sites, and then has 4 Ge at 3.07 to 3.53 Å and 4 Ca at 3.52 to 3.63 Å. At a charge of −1, with one unpaired electron and 52% of the atoms' spin on two Ge, one Ca atom nearby moves 1.4 Å, to lie between two empty sites, and then has 3 Ge at 3.03 to 3.25 Å and 4 Ca at 3.56 to 3.69 Å.", "At a charge of −1 a carrier has a wide orbital, which in so small a cell gains up to 0.06 eV too much by exchange with itself, so it may be bound that much less.", "At a charge of 0 or above, the vacancy's holes can bond the anions around it in many ways. So further starting structures brought those anions together, or moved one towards the empty site. The most promising new structures, if any, were also relaxed in r²SCAN, and count where it finds them clearly lower. A still lower one isn't ruled out. Not every starting structure settled in the search for a distortion that traps a hole at a charge of −2, so a lower state at a charge of −1 may have been missed.", "These further numbers aren't settled. Another state at a charge of 0 isn't counted, since a carrier has a wide orbital, which in so small a cell gains too much by exchange with itself. If it is counted, then by HSE06's own states, at +2, 0, −1 and −2, (0/−1) lies 0.09 eV above the valence-band top. The energy of so spread a hole depends on the cell. At its one k-point, the perfect crystal's highest filled level lies 0.02 eV below the valence-band top, and the hole gains up to 0.06 eV by exchange with itself.", "The remaining notes are on the crystal's structure and ground state.", "At its size, the gap in r²SCAN is typically 20 to 40% too narrow, by our tests, and can be under half the real one."], "on_the_method": {"known_error": "This sort of defect wasn't checked systematically, but donors' levels deeper than 0.1 eV were 0.3 eV from measured ones on average, and anion vacancies' 0.5 eV."}}, "run_times": {"this_property": ["Our DFT code, r²SCAN single point (56 atoms, 8 k-points): 48 s on 4 vCPUs (Intel Xeon).", "Our DFT code, HSE06 single point with band energies (56 atoms, 4 k-points, bands at 1 k-point): 3.8 min on 32 vCPUs (Intel Xeon).", "Our DFT code, r²SCAN single point with band energies (56 atoms, 24 k-points, bands at 4 k-points): 18 s on 16 vCPUs (AMD EPYC).", "Our DFT code, r²SCAN DFPT Γ-point phonons, permittivity and Born charges with their ground state (56 atoms, 24 k-points, further k-points of its own for the field's response): 9.5 min on 16 vCPUs (AMD EPYC).", "pydefect, finite-size charge corrections, 32 runs: 2 to 5 s each on 4 vCPUs, summing to 73 s.", "Its runs, timed or not, include those on the perfect crystal, and the semilocal search for the defect's structures."]}}